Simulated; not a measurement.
{"formula": "Hg2ZnS3", "space_group": "P3m1", "property": "band gap under pressure", "method": {"name": "r²SCAN, from cells of slightly less and more volume with the shape and atoms relaxed, at 0 K", "program": "dft", "known_error": "In our tests of r²SCAN on nine mostly stiff crystals without moments, the gap's dE/d ln V was on average 1.0 eV from the measured one and its dE/dP 7 meV per GPa, though a soft crystal's error per GPa can be many times that."}, "notes": ["The slopes leave out spin–orbit coupling, which can change them."], "caution": "The crystal's structure or ground state is in some doubt; see the notes after the results.", "values": {"gap_slope_with_pressure_meV_per_GPa": 25.8, "gap_slope_with_log_volume_eV": -1.61, "least_direct_gap_slope_with_log_volume_eV": -1.61, "hydrostatic_bulk_modulus_GPa": 62.4}, "structure": {"cell": {"a": 4.041, "c": 10.07}, "sites": [["Hg", "1a", 0, 0, 0], ["Hg", "1b", "1/3", "2/3", 0.3522], ["Zn", "1c", "2/3", "1/3", 0.67], ["S", "1a", 0, 0, 0.2503], ["S", "1b", "1/3", "2/3", 0.6041], ["S", "1c", "2/3", "1/3", 0.9]], "relaxed_in": "r²SCAN", "starting_structure": "a calculated one from the Alexandria database"}, "ground_state": {"method": "r²SCAN", "program": "dft", "energy_above_hull_meV_per_atom": 55, "band_gap_eV": 0.38, "band_gap_with_spin_orbit_eV": 0.35, "magnetic_order": "none"}, "notes_on_the_results": {"notes": ["With 1% less and more volume (steps of 0.01 in ln V), and the shape and atoms relaxed, the pressure changes by +0.64 and −0.61 GPa, which is a bulk modulus of 62.4 GPa. Each 1% of volume changes a by 0.38% and c by 0.23%.", "The r²SCAN gap changes by +16 meV when squeezed and by −16 meV when stretched, so dE/d ln V is −1.61 eV and dE/dP is 25.8 meV per GPa.", "The gap stays direct, so the least direct gap has nearly the same slope.", "The remaining notes are on the crystal's structure and ground state.", "In r²SCAN, a gap as narrow as this crystal's is often half the real one, or less."]}, "run_times": {"this_property": ["r²SCAN relaxation in a fixed cell, 5 runs (6 atoms, 243 k-points): from 11 s (1 step) to 17 s (4 steps) on 4 vCPUs (AMD EPYC), summing to 69 s.", "r²SCAN single point with band energies, 3 runs (6 atoms, 192 k-points, bands at 33 k-points): 8 to 10 s each on 4 vCPUs (AMD EPYC), summing to 28 s.", "Together these used 6.5 vCPU-minutes."]}}